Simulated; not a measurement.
{"formula": "RbBH4", "space_group": "F-43m", "property": "the elastic constants, and the bulk, shear and Young's moduli", "method": {"name": "small strains, starting from the crystal as relaxed in r²SCAN+rVV10", "program": "our DFT code", "run_in": "r²SCAN+rVV10", "as_run": ["Our DFT code strained the relaxed crystal, in r²SCAN+rVV10."], "in_general": "The cell is strained slightly along each independent direction, its atoms are relaxed, and the elastic constants are read from the stresses, in the ground state's own method and magnetic order. The moduli are Hill's means for a dense polycrystal at 0 K. They say how a perfect crystal gives at first, and nothing of when it yields or breaks. Our DFT code, VASP or ABINIT gives the forces and stresses, and our own scripts fit the constants to them. Outside our DFT code they also relax the atoms, and they correct VASP's stress for its cutoff.", "caveats": ["At room temperature it is cubic, with its BH₄ ions oriented at random. This is an ordered cubic model, in which they all have the same orientation."]}, "notes": ["Our DFT code strained the relaxed crystal, in r²SCAN+rVV10."], "values": {"bulk_modulus_in_GPa": 16, "shear_modulus_in_GPa": 9, "Young's_modulus_in_GPa": 24}, "structure": {"cell": {"a": 6.861}, "sites": [["Rb", "4a", 0, 0, 0], ["B", "4b", 0.5, 0.5, 0.5], ["H", "16e", 0.3969, 0.3969, 0.3969]], "relaxed_in": "r²SCAN+rVV10", "starting_structure": "a calculated one from the Materials Project"}, "notes_on_the_results": {"notes": ["Elastic constants in GPa (atoms relaxed under strains of about 1%): C₁₁ = 40.5, C₁₂ = 3.8, C₄₄ = 5.9.", "A polycrystal, by Hill's mean: bulk modulus 16.0 GPa, shear modulus 9.5 GPa, Young's modulus 23.8 GPa, Poisson's ratio 0.25."]}, "run_times": {"this_calculation": ["Our DFT code, r²SCAN+rVV10 relaxation in a fixed cell for the elastic constants, 2 runs (6 atoms, 6×6×6 k-mesh, 3 steps): 14 to 18 s each on 4 vCPUs (Intel Xeon)."]}}